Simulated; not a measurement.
{"property": "migration barrier, by several methods", "host": "ZnO", "host_structure": "wurtzite", "defect": "interstitial Sb", "charge": 3, "unpaired_electrons": 0, "definition": "The highest point of the lowest path that was found on which the guest can travel without end in at least one direction, counted from the defect's lowest form (a form is a relaxed local minimum), at a fixed charge and spin. As for diffusion in equilibrium, the path needn't pass through that form, though a guest that starts there has to get out of it first. The guest may take a host atom's site while that atom stays beside it (within 3.3 Å for the lowest form, unless the path has a lower one, and about 4.7 Å on the way, or 0.3 Å more in the larger cell). It leaves out the energy to form the defect, and any trapping at others. That path is r²SCAN's, for travel within the (0 0 1) plane. A rough first look in r²SCAN tried the charges +5, +3, +1 and −1. This one was taken as the lowest of those over part of the gap. It needn't be the stable one at a given Fermi level.", "in_every_method": "The structures are r²SCAN's, in fixed supercells on the host's r²SCAN lattice, and the other methods' values are at those. A method shares the doubts of those that it builds on. There is no zero-point, thermal or spin–orbit term, and the two functionals have no added dispersion term. The values are for supercells with no spin polarisation, and a state with opposite moments on two parts of the defect can be lower. A charged cell has a uniform background, and no correction, which would nearly cancel in a barrier.", "check_against_measurements": "The only measured barriers of interstitials in oxides were of H, Li and He in TiO₂, SnO₂ and In₂O₃. The methods agreed far better with each other than with those. The search can miss a lower form or path, which no later method would mend, and a measured barrier can include trapping or be along a harder direction.", "methods": [{"method": "r²SCAN", "program": "dft", "how": "Plane-wave PAW DFT, on the host's r²SCAN lattice, with the supercell fixed and all atoms free. Forms were relaxed from many starts and joined by climbing-image elastic bands, in r²SCAN at 420 eV, in 96 sites with one mean-value k-point. The search then went on from its low forms and hops in 300 sites with one mean-value k-point. In all it took 127 relaxations and 103 bands in r²SCAN. r²SCAN's barrier is from single points on the deciding structures, at 520 eV with 2×2×2 k-points. Those runs were made earlier, and aren't among the times below.", "known_error": "It missed 5 measured barriers in oxides by 0.42 eV on average (at worst 1.16 too low).", "doubts": ["Some of these results are doubtful; see the notes after them."], "barrier_eV": 0.95, "notes_on_the_results": {"doubts": ["In r²SCAN a form with the displaced host atom further from the guest, or the host further rearranged, lies up to 0.3 eV below the lowest compact form. It isn't the zero here, so the barrier may be too low by that much, or the defect may break up before it travels."]}}, {"method": "HSE06", "program": "dft", "how": "r²SCAN's value, plus the change from r²SCAN to HSE06 in self-consistent single points, in 96 sites at 520 eV with one mean-value k-point.", "known_error": "It missed 5 measured barriers in oxides by 0.44 eV on average (at worst 1.17 too low).", "barrier_eV": 0.99}, {"method": "RPA+ on r²SCAN's orbitals", "program": "dft", "how": "r²SCAN's value, plus the change from r²SCAN to exact exchange with random-phase correlation and a local short-range correction, evaluated once on r²SCAN's orbitals. That is for the whole cell of 96 sites at 500 eV, without the cores' correlation, at the one k-point (½, ½, 0).", "known_error": "It missed 5 measured barriers in oxides by 0.47 eV on average (at worst 1.16 too low). Another k-point moved its change by up to 0.24 eV in a test with a small gap, and by 0.03 or less in four others.", "barrier_eV": 1.06, "each_run_with_its_scf": ["25.6 minutes on 32 vCPUs, with 27 GiB", "31.4 minutes on 32 vCPUs, with 27 GiB"]}, {"method": "RPA+ on HSE06's orbitals", "program": "dft", "how": "HSE06's value, plus the change from HSE06 to exact exchange with random-phase correlation and a local short-range correction, evaluated once on HSE06's orbitals. That is for the whole cell of 96 sites at 500 eV, without the cores' correlation, at the one k-point (½, ½, 0).", "known_error": "It missed 5 measured barriers in oxides by 0.47 eV on average (at worst 1.16 too low). Other k-points moved its change by up to 0.05 eV in five hops in Si and Ge.", "barrier_eV": 1.05, "each_run_with_its_scf": ["38.9 minutes on 32 vCPUs, with 36 GiB", "41.9 minutes on 32 vCPUs, with 36 GiB"]}, {"method": "CCSD(T) embedded in RPA+", "program": "dft", "how": "The value in RPA+ on HSE06's orbitals, plus the change when coupled cluster with singles, doubles and perturbative triples replaces it for a region around the defect, in the same cell and at the same k-point. It keeps about 8 to 11 virtual natural orbitals for each occupied one, with an MP2 correction for more. The rest of the crystal stays in RPA+.", "known_error": "It missed 5 measured barriers in oxides by 0.46 eV on average (at worst 1.13 too low). A larger region or more virtual orbitals moved it by up to 0.03 eV in five simple closed-shell hops.", "why_null": "It wasn't run, since a region of whole shells, with all the nearest neighbours of the atoms that change, would have over about 48 occupied orbitals, the limit that was set for these machines' memory.", "barrier_eV": null}], "structures": {"about": "r²SCAN's places in the smaller cell, in Å, of the atoms near the change, at the minimum and then at the saddle, where like atoms are paired by nearness. The saddle needn't lie beside the minimum, so the arrows needn't show a single hop, and an atom's periodic image may be nearer to the guest than the place that is shown.", "unit_cell_ang": [[3.235, 0.0, 0.0], [-1.618, 2.802, 0.0], [0.0, 0.0, 5.211]], "supercell_ang": [[0.0, 0.0, 10.422], [0.0, 11.207, 0.0], [-9.705, -5.603, 0.0]], "atoms": ["Sb 0.00 0.00 0.00 → -0.66 0.89 1.02", "Zn -1.67 2.46 -0.38 → -1.66 2.44 -1.23", "Zn -0.20 -2.39 -3.87 → 0.02 -2.46 -3.14", "Zn -1.73 0.56 2.41 → -2.57 0.75 3.18", "Zn 1.36 -1.55 -2.11 → 0.02 -0.48 -1.34", "O -1.79 -3.32 -3.70 → -1.66 -3.24 -3.63", "O -1.63 0.53 4.35 → -1.69 0.54 4.84", "O -3.26 3.36 -1.01 → -3.31 3.36 -1.06", "O 0.08 -1.93 -0.62 → 0.00 -2.36 -1.10", "O 1.63 -3.08 -3.49 → 1.70 -3.25 -3.63", "O 0.01 3.30 -0.98 → 0.03 3.32 -1.00", "O 1.72 0.37 -1.22 → 1.65 0.53 -1.08", "O -0.01 -0.50 2.12 → -0.01 -0.33 2.38", "O -3.21 -0.40 1.59 → -3.01 -0.26 1.58", "O -1.68 0.51 -1.07 → -1.72 0.48 -1.24", "O -1.62 2.35 1.59 → -1.59 2.22 2.15", "O 0.13 -0.48 -3.55 → 0.07 -0.45 -3.48", "O -0.01 -2.36 -5.95 → 0.03 -2.33 -6.10", "O -1.53 2.37 -3.58 → -1.60 2.50 -3.39", "O 3.12 -2.25 -1.06 → 3.22 -2.28 -0.98", "O -4.83 0.50 4.18 → -4.66 0.50 4.07", "Zn 3.52 -2.33 -3.09 → 3.25 -2.30 -2.94", "Zn -3.26 -0.45 4.87 → -3.43 -0.69 5.10", "Zn 1.76 0.71 -3.26 → 1.77 0.56 -3.12", "O 1.65 2.34 1.59 → 1.46 2.26 1.63", "Zn -4.86 0.52 2.21 → -4.94 0.50 2.06", "Zn -1.83 -3.36 -5.72 → -1.63 -3.25 -5.60", "O 3.29 -0.45 -3.59 → 3.34 -0.46 -3.59", "Zn 1.71 -3.31 -0.10 → 1.60 -3.21 -0.38", "Zn -3.13 3.31 -2.98 → -3.39 3.42 -3.07", "Zn 0.02 3.39 -2.96 → 0.15 3.44 -3.02", "Zn 1.75 -3.27 -5.60 → 1.70 -3.23 -5.60", "Zn 0.04 -0.36 -5.72 → 0.05 -0.43 -5.61", "Zn -1.59 2.44 4.87 → -1.54 2.57 5.03", "O -3.19 3.31 4.17 → -3.19 3.29 4.25", "Zn -1.56 0.49 -3.07 → -1.69 0.49 -3.37", "Zn -3.23 3.32 2.20 → -3.28 3.41 2.28", "Zn 3.39 -0.39 -0.32 → 3.23 -0.41 -0.39", "Zn 1.72 0.55 2.39 → 1.88 0.49 2.51", "Zn 1.67 2.45 -0.37 → 1.65 2.37 -0.42", "Zn 0.01 3.29 2.21 → 0.08 3.47 2.44", "Zn -1.62 -5.12 -2.95 → -1.60 -5.09 -2.95", "Zn 1.64 -5.03 -2.94 → 1.68 -5.08 -2.96", "Zn -3.18 5.24 -0.39 → -3.23 5.21 -0.38", "O -4.86 2.40 1.57 → -4.80 2.39 1.61", "Zn -4.86 2.41 -0.39 → -4.87 2.42 -0.37", "Zn 0.02 5.19 -0.36 → 0.00 5.19 -0.37", "Zn -3.25 -2.27 2.19 → -3.19 -2.22 2.17", "Zn -3.28 -2.30 -2.95 → -3.24 -2.39 -2.88", "Zn -4.76 2.34 4.79 → -4.84 2.35 4.82", "O -3.28 -2.26 4.16 → -3.22 -2.32 4.15", "Zn -3.31 -0.42 -0.37 → -3.28 -0.43 -0.48"]}, "run_times": ["r²SCAN single point, in the DFT code, 2 runs (97 atoms): 11 to 12 s each on 16 vCPUs (AMD EPYC).", "HSE06 single point, in the DFT code, 2 runs (97 atoms): 69 s each on 16 vCPUs (AMD EPYC).", "RPA+ single point on r²SCAN's orbitals, in the DFT code, 2 runs (97 atoms): 1,538 to 1,886 s each on 32 vCPUs (AMD EPYC).", "RPA+ single point on HSE06's orbitals, in the DFT code, 2 runs (97 atoms): 2,333 to 2,513 s each on 32 vCPUs (AMD EPYC)."]}